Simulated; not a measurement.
{"formula": "HoWO4Br", "space_group": "P-1", "property": "electric field gradients and quadrupole couplings", "method": {"name": "r²SCAN", "program": "our DFT code", "known_error": "In our tests on 74 crystals, 83 quadrupole couplings of various elements lay typically 10% from the measured ones, and within 25% four times in five, though small ones can be far off."}, "notes": ["The gradients are for atoms at rest. Vzz is the tensor's principal value of largest size. A coupling is the size of eQVzz/h, for the isotope's tabulated quadrupole moment Q (Stone, IAEA, INDC(NDS)-0833, 2021). A site's number counts its element's sites in the structure's order.", "Spin–orbit coupling is left out, which can move the gradients at and beside W. In our tests it moved some heavy elements' by next to nothing, and Bi's in Bi₂Se₃ by over half.", "We haven't compared a gradient at W1 and W2 with measurement, so the known error doesn't cover it.", "Any hyperfine field from the 4f moments of Ho is left out.", "The remaining notes are on the crystal's structure and ground state.", "Ho is calculated as trivalent, with its 4f electrons held in the core, so their moment and levels are left out. Its PAW file is pslibrary's, regenerated with an added f projector that was set by agreement with VASP.", "The gap in r²SCAN is usually too narrow, but the 4f levels that are left out, above all Pr's and Tb's, can really lie inside a wide gap, and make the real one narrower still.", "The ground state's values with spin–orbit coupling are our DFT code's without it, plus the changes that VASP finds in r²SCAN, since our DFT code can't add it with our PAW files that hold 4f electrons in the core."], "caution": "Some of these results are doubtful; see the notes after them.", "values": {"sites": {"Ho1": {"Vzz_1e21_V_per_m2": null}, "Ho2": {"Vzz_1e21_V_per_m2": null}, "W1": {"Vzz_1e21_V_per_m2": 11.5, "asymmetry": 0.43}, "W2": {"Vzz_1e21_V_per_m2": -14.7, "asymmetry": 0.39}, "O1": {"Vzz_1e21_V_per_m2": -3.64, "asymmetry": 0.86, "isotope": "17O", "quadrupole_coupling_size_MHz": 2.25, "highest_NQR_line_MHz": 0.609}, "O2": {"Vzz_1e21_V_per_m2": -2.96, "asymmetry": 0.59, "isotope": "17O", "quadrupole_coupling_size_MHz": 1.83, "highest_NQR_line_MHz": 0.519}, "O3": {"Vzz_1e21_V_per_m2": 3.44, "asymmetry": 0.66, "isotope": "17O", "quadrupole_coupling_size_MHz": 2.13, "highest_NQR_line_MHz": 0.596}, "O4": {"Vzz_1e21_V_per_m2": 2.05, "asymmetry": 0.67, "isotope": "17O", "quadrupole_coupling_size_MHz": 1.27, "highest_NQR_line_MHz": 0.354}, "O5": {"Vzz_1e21_V_per_m2": 2.83, "asymmetry": 0.54, "isotope": "17O", "quadrupole_coupling_size_MHz": 1.75, "highest_NQR_line_MHz": 0.5}, "O6": {"Vzz_1e21_V_per_m2": 2.59, "asymmetry": 0.67, "isotope": "17O", "quadrupole_coupling_size_MHz": 1.61, "highest_NQR_line_MHz": 0.448}, "O7": {"Vzz_1e21_V_per_m2": 2.18, "asymmetry": 0.65, "isotope": "17O", "quadrupole_coupling_size_MHz": 1.35, "highest_NQR_line_MHz": 0.379}, "O8": {"Vzz_1e21_V_per_m2": 2.55, "asymmetry": 0.85, "isotope": "17O", "quadrupole_coupling_size_MHz": 1.58, "highest_NQR_line_MHz": 0.429}, "Br1": {"Vzz_1e21_V_per_m2": 8.43, "asymmetry": 0.26, "Vzz_axis": "at 36° to its shortest bond (to Ho)", "isotope": "79Br", "quadrupole_coupling_size_MHz": 62.9, "highest_NQR_line_MHz": 31.8}, "Br2": {"Vzz_1e21_V_per_m2": 12.6, "asymmetry": 0.17, "Vzz_axis": "at 18° to its shortest bond (to Ho)", "isotope": "79Br", "quadrupole_coupling_size_MHz": 93.9, "highest_NQR_line_MHz": 47.2}}}, "structure": {"cell": {"a": 6.936, "b": 7.213, "c": 10.828, "alpha": 102.52, "beta": 108.31, "gamma": 95.06}, "sites": [["Ho", "2i", 0.1235, 0.336, 0.2348], ["Ho", "2i", 0.1674, 0.1014, 0.7317], ["W", "2i", 0.2244, 0.8168, 0.1329], ["W", "2i", 0.2676, 0.585, 0.6253], ["O", "2i", 0.0913, 0.0092, 0.1847], ["O", "2i", 0.149, 0.6283, 0.1981], ["O", "2i", 0.1572, 0.7791, 0.7033], ["O", "2i", 0.1519, 0.7369, 0.9566], ["O", "2i", 0.1607, 0.5018, 0.4467], ["O", "2i", 0.229, 0.3931, 0.6969], ["O", "2i", 0.4654, 0.3474, 0.3333], ["O", "2i", 0.5064, 0.1096, 0.7964], ["Br", "2i", 0.2359, 0.9887, 0.4786], ["Br", "2i", 0.3133, 0.2782, 0.0172]], "relaxed_in": "r²SCAN", "starting_structure": "a calculated one from the Materials Project"}, "ground_state": {"method": "r²SCAN", "program": "our DFT code", "energy_above_hull_meV_per_atom": 0, "magnetic_order_without_4f_moments": "none"}, "notes_on_the_results": {"notes": ["In 10²¹ V/m², Vzz comes out as −15.4 (asymmetry 0.88) at Ho1 and −16.6 (asymmetry 0.71) at Ho2. That isn't given as a value, since the 4f electrons are frozen as a round shell, which leaves out their own gradient.", "By Löwdin's projections, Br1's p orbital along the axis of Vzz holds 1.76 electrons, and the two across it 1.86 each on average; Br2's p orbital along the axis of Vzz holds 1.74 electrons, and the two across it 1.88 each on average. These counts move charge from anions to cations, so they compare only between sites with like neighbours, and to about 0.03 electron. In our tests an imbalance of under 0.2 electron followed the gradient poorly.", "Where the asymmetry is near 1, Vzz's sign and axis say little."]}, "run_times": {"this_property": ["Our DFT code, r²SCAN single point with electric field gradients (28 atoms, 84 k-points): 20 s on 16 vCPUs (AMD EPYC).", "Our DFT code, r²SCAN single point (28 atoms, 84 k-points): 34 s on 16 vCPUs (AMD EPYC).", "Together these used 14 vCPU-minutes."]}}